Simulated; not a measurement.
{"formula": "TlCuSe2", "space_group": "I-42d", "property": "phonon-limited electrical resistivity", "method": {"name": "An attempt at harmonic phonons and their coupling to the electrons by linear response in r²SCAN, without spin–orbit coupling", "program": "dft", "known_error": "In our tests, several metals that have been made had an imaginary phonon in PBEsol, and of the 48 that didn't, three had one in r²SCAN."}, "notes": ["The remaining notes are on the crystal's structure and ground state.", "r²SCAN puts Cu's and Ag's filled d levels too high, so such a compound's gap is typically 0.6 to 1.1 eV too narrow, and can close."], "structure": {"cell": {"a": 5.891, "c": 11.845}, "sites": [["Tl", "4a", 0, 0, 0], ["Cu", "4b", 0, 0, 0.5], ["Se", "8d", 0.2961, 0.25, 0.125]], "relaxed_in": "r²SCAN", "starting_structure": "a measured one from the Crystallography Open Database"}, "values": {"resistivity_300K_microohm_cm": null}, "ground_state": {"method": "r²SCAN", "program": "dft", "energy_above_hull_meV_per_atom": 0, "magnetic_order": "none"}, "notes_on_the_results": {"notes": ["No value is given. Its phonons are real at the calculated wavevectors but come out imaginary between them, as they do in a crystal that is nearly unstable, or on a mesh that is too coarse. One such is 0.6i meV, at q = (0.08, 0, 0) in the reciprocal axes of the cell that is given, which may be a real instability or the interpolation's fault. There were 2 runs, in which the phonons' mesh, the k-points and the Fermi surface's mesh stood for supercells of the following widths. At 12, 36 and 95 Å, some phonons came out imaginary between the calculated wavevectors. At 17, 33 and 100 Å, the run couldn't be completed. Spin–orbit coupling is left out, which may matter with Tl."]}, "run_times": {"this_property": ["r²SCAN single point, 2 runs (8 atoms): 6 s (75 k-points) and 19 s (432 k-points) on 4 vCPUs (AMD EPYC).", "r²SCAN relaxation (8 atoms, 200 k-points, 2 steps): 11 s on 4 vCPUs (AMD EPYC).", "r²SCAN DFPT electron–phonon coupling with its ground state, Boltzmann resistivity and Eliashberg equations, stopped early after an imaginary phonon (8 atoms, 243 k-points, 9-point q-mesh): 30 min on 60 vCPUs (AMD EPYC).", "r²SCAN DFPT electron–phonon coupling with its ground state, Boltzmann resistivity and Eliashberg equations, stopped by an error (8 atoms, 128 k-points, 16-point q-mesh): 91 min on 60 vCPUs (Intel Xeon).", "Together these used 121 vCPU-hours."]}}